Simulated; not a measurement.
{"formula": "Hf4ZnGaC2", "space_group": "P-6m2", "property": "orbital make-up of the electronic states", "method": {"name": "r²SCAN, with Löwdin's projections of the states", "program": "our DFT code", "known_error": "In our tests on 61 crystals, our DFT code and VASP agreed within 0.05 eV on a centre and 1 point on a share nine times in ten, but another choice of orbitals often changes a share by 10 to 60% of itself, and typically moves a centre by 0.1 eV, or by 0.3 for an early metal's d and 0.7 for a metal's p."}, "notes": ["Our DFT code projects the states on free atoms' orbitals, made orthogonal by Löwdin's method, and our own script averages over energy, so counts and shares are approximate.", "A shell's centre is the mean energy of the middle 80% of its filled states, over all its element's atoms, and its marks are the means around their 10% and 90% points. Its count includes its share of the bonds, so a formally empty shell has one too.", "In our tests against measurement (in arXiv:1505.05245 and arXiv:2007.11150), r²SCAN put the d states of Zn and Cd 1.6 to 3.2 eV too high.", "Energies are from the Fermi level, and states are counted down to −17 eV. A shell may have gaps between its marks, so its centre is a mean and needn't be a level. Weight in a distant band can pull a mark far out, and the centre too.", "Densities of states are of both spins, and are converged to about 5%, except beside narrow peaks and in dips. Those at the Fermi level are averaged over about 0.1 eV, so beside a steep edge they take in its tail.", "The rest of the states lies in shells that aren't named, such as most elements' outer s, or in no orbital, as between the atoms. Most metals' empty p shells aren't projected on, so their neighbours' counts and shares take in part of that weight.", "These states are calculated without spin–orbit coupling, which would split Hf 5d."], "structure": {"cell": {"a": 3.267, "c": 14.077}, "sites": [["Hf", "2g", 0, 0, 0.3406], ["Hf", "2h", "1/3", "2/3", 0.1624], ["Zn", "1a", 0, 0, 0], ["Ga", "1d", "1/3", "2/3", 0.5], ["C", "2i", "2/3", "1/3", 0.252]], "relaxed_in": "r²SCAN", "starting_structure": "a calculated one from the Open Quantum Materials Database"}, "values": {"filled_shells": {"Hf 5d": {"electrons_per_atom": 3.0, "centre_eV": -2.64, "lower_mark_eV": null, "upper_mark_eV": -0.4}, "Zn 3d": {"electrons_per_atom": 9.9, "centre_eV": -6.83, "lower_mark_eV": -7.0, "upper_mark_eV": -6.7}, "Ga 4s": {"electrons_per_atom": 1.2, "centre_eV": -5.89, "lower_mark_eV": -8.2, "upper_mark_eV": -2.8}, "Ga 4p": {"electrons_per_atom": 2.2, "centre_eV": -2.19, "lower_mark_eV": -6.5, "upper_mark_eV": -0.7}, "C 2p": {"electrons_per_atom": 3.3, "centre_eV": -3.46, "lower_mark_eV": -5.1, "upper_mark_eV": -2.1}}, "states_at_the_fermi_level_per_eV_per_atom": 0.37, "mean_states_per_eV_per_atom_in_ranges_from_the_fermi_level": {"−1.5 to 0 eV": 0.6, "−0.3 to 0 eV": 0.52, "0 to 0.3 eV": 0.38, "0 to 1.5 eV": 0.31}, "shares_at_the_fermi_level_percent": {"Hf 5d": 74, "Ga 4p": 6, "C 2p": 5, "Ga 4s": 1, "the rest": 13}, "states_at_the_fermi_level_per_eV_per_atom_of_its_element": {"Hf 5d": 0.55, "Zn 3d": 0.015, "Ga 4s": 0.021, "Ga 4p": 0.19, "C 2p": 0.076}}, "ground_state": {"method": "r²SCAN", "program": "our DFT code", "energy_above_hull_meV_per_atom": 70, "magnetic_order": "none"}, "notes_on_the_results": {"notes": ["Part of Hf 5d lies far down, among the s bands, which pull its lower mark down to −7.8 eV, so that isn't given as a value.", "Within 1.5 eV of the Fermi level the density of states, per eV and atom and averaged over about 0.1 eV, is highest (0.94) at −0.85 eV. It stays above half of that from −1.08 to −0.63 eV. Within 1.5 eV of the Fermi level it is lowest (0.26) at +1.20 eV."]}, "run_times": {"this_property": ["Our DFT code, r²SCAN single point with density of states (8 atoms, 507 k-points, 2,645-point k-mesh for the density of states): 76 s on 4 vCPUs (AMD EPYC)."]}}